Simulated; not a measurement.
{"material": "Ge/Si₀.₉₀₆₂₅Sn₀.₀₉₃₇₅ on Si(001)", "family": "junctions of silicon, germanium and tin", "design": {"substrate": "Si", "face": "001", "first": "Ge", "second": "Si0.90625Sn0.09375"}, "junction": "Ge/Si₀.₉₀₆₂₅Sn₀.₀₉₃₇₅ on Si(001)", "substrate": "Si", "face": "001", "method": "VASP 6.6.1, with our DFT code for larger cells. Each layer is strained to the substrate's lattice and relaxed in r²SCAN+rVV10. Its band edges are HSE06's, plus the shift that spin–orbit coupling gives the valence edge in r²SCAN. A superlattice of the two, relaxed in r²SCAN, lines them up. An alloy's conduction edge is the centre of its lowest unfolded valley. An alloy's valence edge comes from the centre of its cell's three top levels, split again by the standard three-band formula, with its parents' calculated splitting under this strain and the cell's own strength of spin–orbit coupling. For the second layer, our DFT code then relaxed the small cell and several random ones of 256 atoms in r²SCAN+rVV10, under the same strain, and calculated their levels in HSE06. The random cells' mean edges take the place of the small cell's. They are lined up with that cell by the mean potential at their atoms. The two programs' energies are matched at the small cell's highest filled and lowest empty levels, and our DFT code's unfolded weights are scaled to match VASP's in the small cell. The superlattice, the spin–orbit shift and the structures that are shown are the small cell's. In each random cell, the top levels that the strain leaves within 0.1 eV of the highest are averaged and split again, and a valley's centre leaves out levels over 1 eV above its median.", "check_against_measurements": {"summary": "Against 19 measured junctions on (001), the barrier for holes missed by 0.10 eV on average, which passed narrowly. Most were measured by only one laboratory each, 17 have pure silicon as one side, and only three differ in tin, by up to 10%. The four barriers for electrons all join silicon to alloys with at most 35% germanium, so those in germanium-rich or tin alloys are unchecked, as are junctions of germanium with its tin alloys, the (110) face and the gaps.", "properties": {"barrier for holes": {"bar": "met", "least_change_taken_as_resolved": "0.2 eV"}, "barrier for electrons": {"bar": "missed, with only four measured junctions against the six needed, though those were 0.05 eV off on average", "least_change_taken_as_resolved": "0.2 eV"}}}, "limits": "The atoms are at rest and the interfaces abrupt. Each layer is taken as coherent and uniform, whether or not it could be grown so. This method's gaps are mostly too small, by up to about 0.3 eV in cubic III–V compounds, 0.5 in cubic II–VI ones and 0.9 in ZnO, so it can close a narrow gap that is really open. The random cells' standard errors are only from the scatter between them, and their edges aren't known to have converged with their size. A widely spread valley's centre is only a rough stand-in for a band edge, since real states lie below it. It depends a little on how the two programs' energies are matched, and on how far up its levels are counted. Alloys of very unlike anions can have partly localised states above their valence edge. The check against measurements was made without the larger cells, so it doesn't test that step.", "definition": "A barrier is the step in energy that a carrier meets in passing from the first layer into the second, as the mean of the superlattice's two interfaces. For electrons it is the second layer's conduction edge less the first's, and for holes the first layer's valence edge less the second's.", "barriers_eV": {"HSE06": {"electrons": -0.443, "holes": 0.699}, "HSE06 with spin–orbit coupling": {"electrons": -0.443, "holes": 0.737}}, "alignment_as_calculated": "of type II, with electrons in the second layer and holes in the first, whose edges lie 0.01 eV apart (within the method's error of touching)", "first_layer": {"material": "Ge", "cell": "four atoms", "unstrained_a_by_Vegards_law_A": 5.65, "mean_strain_in_plane_percent": -3.86, "strain_along_growth_axis_percent": 2.84, "mean_tensile_stress_in_plane_GPa": -6.5, "mean_bond_lengths_A": {"Ge–Ge": 2.408}, "band_gap_eV": {"HSE06": 0.553, "HSE06 with spin–orbit coupling": 0.455}, "HSE06_valleys_above_conduction_edge_eV": {"Δ": [-0.0, -0.0, 0.68], "L": [0.13, 0.13, 0.13, 0.13], "X": [0.23, 0.23, 0.83], "Γ": [0.62]}, "r2SCAN_splitting_of_top_two_valence_bands_eV": 0.162, "structure_before_relaxing": {"cell_A": [[3.841, 0.0, 0.0], [0.0, 3.841, 0.0], [0.0, 0.0, 5.863]], "symbols": ["Ge", "Ge", "Ge", "Ge"], "positions_A": [[0.0, 0.0, 0.733], [1.92, 0.0, 2.199], [1.92, 1.92, 3.664], [0.0, 1.92, 5.13]]}, "structure_after_relaxing": {"cell_A": [[3.841, 0.0, 0.0], [0.0, 3.841, 0.0], [0.0, 0.0, 5.81]], "symbols": ["Ge", "Ge", "Ge", "Ge"], "positions_A": [[0.0, -0.0, 0.726], [1.92, 0.0, 2.179], [1.92, 1.92, 3.632], [-0.0, 1.92, 5.084]]}}, "second_layer": {"material": "Si0.90625Sn0.09375", "cell": "one special quasirandom structure of 32 atoms, and 4 random cells of 256 for its edges", "unstrained_a_by_Vegards_law_A": 5.535, "mean_strain_in_plane_percent": -1.86, "strain_along_growth_axis_percent": 1.33, "mean_tensile_stress_in_plane_GPa": -3.2, "mean_bond_lengths_A": {"Si–Si": 2.35, "Si–Sn": 2.509, "Sn–Sn": 2.676}, "band_gap_eV": {"HSE06": 0.809, "HSE06 with spin–orbit coupling": 0.749}, "standard_errors_of_the_random_cells_mean_eV": {"valence_edge": 0.012, "conduction_edge": 0.001, "gap": 0.012}, "HSE06_valleys_above_conduction_edge_eV": {"Δ": [0.0, 0.0, 0.29], "X": [0.13, 0.13, 0.4], "L": [1.02, 1.02, 1.02, 1.02], "Γ": [2.01]}, "splitting_of_top_two_valence_bands_from_its_parents_under_this_strain_eV": 0.089, "small_cells_own_highest_level_above_the_valence_edge_eV": 0.15, "structure_before_relaxing": {"cell_A": [[7.682, 0.0, 0.0], [0.0, 7.682, 0.0], [0.0, 0.0, 11.267]], "symbols": ["Si", "Si", "Si", "Si", "Si", "Si", "Si", "Si", "Si", "Si", "Si", "Si", "Si", "Si", "Si", "Si", "Si", "Si", "Si", "Si", "Si", "Si", "Sn", "Si", "Si", "Si", "Si", "Si", "Si", "Sn", "Si", "Sn"], "positions_A": [[0.0, 0.0, 0.704], [1.92, 0.0, 2.113], [1.92, 1.92, 3.521], [0.0, 1.92, 4.929], [0.0, 0.0, 6.338], [1.92, 0.0, 7.746], [1.92, 1.92, 9.155], [0.0, 1.92, 10.563], [0.0, 3.841, 0.704], [1.92, 3.841, 2.113], [1.92, 5.762, 3.521], [0.0, 5.762, 4.929], [0.0, 3.841, 6.338], [1.92, 3.841, 7.746], [1.92, 5.762, 9.155], [0.0, 5.762, 10.563], [3.841, 0.0, 0.704], [5.762, 0.0, 2.113], [5.762, 1.92, 3.521], [3.841, 1.92, 4.929], [3.841, 0.0, 6.338], [5.762, 0.0, 7.746], [5.762, 1.92, 9.155], [3.841, 1.92, 10.563], [3.841, 3.841, 0.704], [5.762, 3.841, 2.113], [5.762, 5.762, 3.521], [3.841, 5.762, 4.929], [3.841, 3.841, 6.338], [5.762, 3.841, 7.746], [5.762, 5.762, 9.155], [3.841, 5.762, 10.563]]}, "structure_after_relaxing": {"cell_A": [[7.682, 0.0, 0.0], [0.0, 7.682, 0.0], [0.0, 0.0, 11.217]], "symbols": ["Si", "Si", "Si", "Si", "Si", "Si", "Si", "Si", "Si", "Si", "Si", "Si", "Si", "Si", "Si", "Si", "Si", "Si", "Si", "Si", "Si", "Si", "Sn", "Si", "Si", "Si", "Si", "Si", "Si", "Sn", "Si", "Sn"], "positions_A": [[0.041, -0.013, 0.749], [1.9, -0.006, 2.157], [1.902, 1.899, 3.499], [0.021, 1.895, 4.871], [0.025, 0.003, 6.257], [1.903, 0.017, 7.688], [1.913, 1.918, 9.124], [0.132, 1.914, 10.645], [0.021, 3.867, 0.728], [1.899, 3.847, 2.162], [1.917, 5.78, 3.488], [0.034, 5.777, 4.86], [0.136, 3.828, 6.154], [1.898, 3.816, 7.678], [1.813, 5.757, 9.001], [0.036, 5.786, 10.529], [3.807, 0.085, 0.857], [5.784, 0.016, 2.134], [5.78, 1.919, 3.529], [3.82, 1.895, 4.874], [3.82, -0.02, 6.283], [5.783, -0.07, 7.583], [5.747, 1.817, 9.237], [3.691, 1.91, 10.662], [3.82, 3.76, 0.836], [5.782, 3.823, 2.133], [5.762, 5.76, 3.507], [3.803, 5.776, 4.858], [3.7, 3.847, 6.181], [5.775, 3.918, 7.581], [5.892, 5.884, 9.099], [3.829, 5.778, 10.526]]}}, "superlattice_before_relaxing": {"cell_A": [[7.682, 0.0, 0.0], [0.0, 7.682, 0.0], [0.0, 0.0, 34.257]], "symbols": ["Ge", "Ge", "Ge", "Ge", "Ge", "Ge", "Ge", "Ge", "Ge", "Ge", "Ge", "Ge", "Ge", "Ge", "Ge", "Ge", "Ge", "Ge", "Ge", "Ge", "Ge", "Ge", "Ge", "Ge", "Ge", "Ge", "Ge", "Ge", "Ge", "Ge", "Ge", "Ge", "Ge", "Ge", "Ge", "Ge", "Ge", "Ge", "Ge", "Ge", "Ge", "Ge", "Ge", "Ge", "Ge", "Ge", "Ge", "Ge", "Si", "Si", "Si", "Si", "Si", "Si", "Si", "Si", "Si", "Si", "Si", "Si", "Si", "Si", "Si", "Si", "Si", "Si", "Si", "Si", "Si", "Si", "Sn", "Si", "Si", "Si", "Si", "Si", "Si", "Sn", "Si", "Sn", "Si", "Si", "Si", "Si", "Si", "Si", "Si", "Si", "Si", "Si", "Si", "Si", "Si", "Si", "Si", "Si"], "positions_A": [[0.0, 0.0, 0.726], [1.92, 0.0, 2.179], [1.92, 1.92, 3.632], [0.0, 1.92, 5.084], [0.0, 0.0, 6.537], [1.92, 0.0, 7.989], [1.92, 1.92, 9.442], [0.0, 1.92, 10.895], [0.0, 0.0, 12.347], [1.92, 0.0, 13.8], [1.92, 1.92, 15.252], [0.0, 1.92, 16.705], [0.0, 3.841, 0.726], [1.92, 3.841, 2.179], [1.92, 5.762, 3.632], [0.0, 5.762, 5.084], [0.0, 3.841, 6.537], [1.92, 3.841, 7.989], [1.92, 5.762, 9.442], [0.0, 5.762, 10.895], [0.0, 3.841, 12.347], [1.92, 3.841, 13.8], [1.92, 5.762, 15.252], [0.0, 5.762, 16.705], [3.841, 0.0, 0.726], [5.762, 0.0, 2.179], [5.762, 1.92, 3.632], [3.841, 1.92, 5.084], [3.841, 0.0, 6.537], [5.762, 0.0, 7.989], [5.762, 1.92, 9.442], [3.841, 1.92, 10.895], [3.841, 0.0, 12.347], [5.762, 0.0, 13.8], [5.762, 1.92, 15.252], [3.841, 1.92, 16.705], [3.841, 3.841, 0.726], [5.762, 3.841, 2.179], [5.762, 5.762, 3.632], [3.841, 5.762, 5.084], [3.841, 3.841, 6.537], [5.762, 3.841, 7.989], [5.762, 5.762, 9.442], [3.841, 5.762, 10.895], [3.841, 3.841, 12.347], [5.762, 3.841, 13.8], [5.762, 5.762, 15.252], [3.841, 5.762, 16.705], [0.041, 7.669, 18.18], [1.9, 7.676, 19.588], [1.902, 1.899, 20.93], [0.021, 1.895, 22.303], [0.025, 0.003, 23.688], [1.903, 0.017, 25.12], [1.913, 1.918, 26.555], [0.132, 1.914, 28.077], [0.021, 3.867, 18.16], [1.899, 3.847, 19.593], [1.917, 5.78, 20.919], [0.034, 5.777, 22.291], [0.136, 3.828, 23.585], [1.898, 3.816, 25.109], [1.813, 5.757, 26.432], [0.036, 5.786, 27.961], [3.807, 0.085, 18.288], [5.784, 0.016, 19.565], [5.78, 1.919, 20.96], [3.82, 1.895, 22.306], [3.82, 7.662, 23.714], [5.783, 7.612, 25.015], [5.747, 1.817, 26.668], [3.691, 1.91, 28.094], [3.82, 3.76, 18.268], [5.782, 3.823, 19.565], [5.762, 5.76, 20.938], [3.803, 5.776, 22.289], [3.7, 3.847, 23.612], [5.775, 3.918, 25.013], [5.892, 5.884, 26.531], [3.829, 5.778, 27.958], [0.041, 7.669, 29.397], [1.9, 7.676, 30.805], [1.902, 1.899, 32.148], [0.021, 1.895, 33.52], [0.021, 3.867, 29.377], [1.899, 3.847, 30.811], [1.917, 5.78, 32.136], [0.034, 5.777, 33.508], [3.807, 0.085, 29.505], [5.784, 0.016, 30.782], [5.78, 1.919, 32.177], [3.82, 1.895, 33.523], [3.82, 3.76, 29.485], [5.782, 3.823, 30.782], [5.762, 5.76, 32.156], [3.803, 5.776, 33.506]]}, "superlattice_after_relaxing": {"cell_A": [[7.682, 0.0, 0.0], [0.0, 7.682, 0.0], [0.0, 0.0, 34.257]], "symbols": ["Ge", "Ge", "Ge", "Ge", "Ge", "Ge", "Ge", "Ge", "Ge", "Ge", "Ge", "Ge", "Ge", "Ge", "Ge", "Ge", "Ge", "Ge", "Ge", "Ge", "Ge", "Ge", "Ge", "Ge", "Ge", "Ge", "Ge", "Ge", "Ge", "Ge", "Ge", "Ge", "Ge", "Ge", "Ge", "Ge", "Ge", "Ge", "Ge", "Ge", "Ge", "Ge", "Ge", "Ge", "Ge", "Ge", "Ge", "Ge", "Si", "Si", "Si", "Si", "Si", "Si", "Si", "Si", "Si", "Si", "Si", "Si", "Si", "Si", "Si", "Si", "Si", "Si", "Si", "Si", "Si", "Si", "Sn", "Si", "Si", "Si", "Si", "Si", "Si", "Sn", "Si", "Sn", "Si", "Si", "Si", "Si", "Si", "Si", "Si", "Si", "Si", "Si", "Si", "Si", "Si", "Si", "Si", "Si"], "positions_A": [[-0.009, -0.006, 0.682], [1.926, -0.003, 2.131], [1.922, 1.921, 3.594], [0.003, 1.92, 5.065], [0.001, 0.0, 6.53], [1.919, 0.0, 7.996], [1.92, 1.92, 9.459], [0.001, 1.919, 10.923], [0.002, -0.001, 12.388], [1.92, -0.001, 13.858], [1.92, 1.92, 15.322], [-0.012, 1.923, 16.78], [-0.014, 3.851, 0.693], [1.926, 3.847, 2.134], [1.926, 5.763, 3.602], [0.001, 5.763, 5.063], [0.001, 3.842, 6.529], [1.919, 3.841, 7.996], [1.92, 5.762, 9.458], [0.002, 5.762, 10.922], [0.004, 3.841, 12.383], [1.92, 3.839, 13.855], [1.918, 5.759, 15.32], [-0.008, 5.753, 16.786], [3.848, 0.007, 0.657], [5.754, 0.002, 2.147], [5.759, 1.919, 3.612], [3.836, 1.92, 5.068], [3.839, 0.002, 6.535], [5.762, 0.001, 7.995], [5.762, 1.92, 9.46], [3.84, 1.919, 10.923], [3.839, -0.001, 12.389], [5.763, -0.003, 13.849], [5.763, 1.925, 15.299], [3.854, 1.923, 16.776], [3.853, 3.839, 0.667], [5.754, 3.841, 2.158], [5.754, 5.765, 3.611], [3.838, 5.763, 5.075], [3.839, 3.84, 6.534], [5.762, 3.84, 7.995], [5.762, 5.762, 9.459], [3.839, 5.762, 10.922], [3.837, 3.841, 12.385], [5.763, 3.841, 13.838], [5.765, 5.754, 15.304], [3.85, 5.753, 16.775], [-0.02, 7.682, 18.181], [1.927, 7.684, 19.485], [1.937, 1.883, 20.881], [0.029, 1.888, 22.243], [0.032, 0.009, 23.661], [1.9, 0.02, 25.108], [1.912, 1.917, 26.547], [0.141, 1.911, 28.076], [-0.006, 3.835, 18.204], [1.927, 3.831, 19.546], [1.922, 5.79, 20.854], [0.054, 5.779, 22.266], [0.145, 3.818, 23.55], [1.893, 3.812, 25.097], [1.81, 5.758, 26.418], [0.041, 5.792, 27.954], [3.862, -0.004, 18.17], [5.756, -0.009, 19.572], [5.749, 1.915, 20.94], [3.815, 1.89, 22.306], [3.816, 7.657, 23.709], [5.789, 7.613, 24.999], [5.747, 1.814, 26.668], [3.681, 1.905, 28.095], [3.849, 3.839, 18.193], [5.757, 3.841, 19.576], [5.759, 5.758, 20.959], [3.786, 5.779, 22.273], [3.693, 3.849, 23.601], [5.782, 3.916, 24.994], [5.896, 5.887, 26.521], [3.824, 5.785, 27.952], [0.058, 7.668, 29.407], [1.893, 7.674, 30.872], [1.888, 1.938, 32.187], [-0.008, 1.929, 33.559], [0.027, 3.872, 29.365], [1.893, 3.858, 30.815], [1.915, 5.752, 32.205], [-0.023, 5.758, 33.525], [3.785, 0.086, 29.523], [5.787, 0.024, 30.762], [5.794, 1.925, 32.157], [3.848, 1.929, 33.497], [3.813, 3.762, 29.479], [5.786, 3.824, 30.757], [5.763, 5.763, 32.117], [3.86, 5.759, 33.515]]}, "run_times": ["r²SCAN+rVV10 relaxation of the 32-atom cell in our DFT code (32 atoms): 9 s on 16 vCPUs (AMD EPYC).", "HSE06 levels of the 32-atom cell in our DFT code (32 atoms): 17 s on 16 vCPUs (AMD EPYC).", "r²SCAN+rVV10 relaxation of a random cell of 256 atoms in our DFT code, 4 runs (256 atoms): 83 to 146 s each on 32 vCPUs (AMD EPYC, Intel Xeon).", "HSE06 levels of a random cell of 256 atoms in our DFT code, 4 runs (256 atoms): 17 to 18 s each on one H200."]}